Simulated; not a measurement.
{"formula": "Cr2GeC", "space_group": "R-3m", "property": "magnetic ordering temperature, exchange couplings and magnons", "method": {"name": "r²SCAN linear response, with a classical Monte Carlo", "program": "The DFT code and UppASD 6.0.2"}, "notes": ["The spins are turned slightly, with all the electrons free to relax, and the energy is mapped on E = −Σ J e·e over pairs of unit vectors, so a positive J favours parallel spins.", "The model leaves out anisotropy, which can hold a collinear order against a small gain.", "The Curie–Weiss temperature is much rougher than an ordering temperature, and can have the wrong sign where couplings compete.", "A coupling's neighbours are the number of such pairs that an atom of its first site has, on average.", "The remaining notes are on the crystal's structure and ground state.", "r²SCAN puts the magnetic metals Cr, Fe and Co too low in energy beside many of their compounds, so one that has been made can seem unstable, most of all where that element is among its competing phases.", "r²SCAN can give a metal moments that are too large, or that the real one lacks, and can choose the wrong order."], "caution": "Some of these results are doubtful; see the notes after them.", "structure": {"cell": {"a": 3.016, "c": 18.379}, "sites": [["Cr", "6c", 0, 0, 0.2227], ["Ge", "3a", 0, 0, 0], ["C", "3b", 0, 0, 0.5]], "relaxed_in": "r²SCAN", "starting_structure": "a calculated one from the Alexandria database"}, "values": {"neel_temperature_K": null, "mean_field_temperature_K": null, "curie_weiss_temperature_K": 1330, "model_keeps_the_order": false, "magnon_bandwidth_meV": null, "mean_spins_with_what_they_induce_μB": {"Cr": 2.22}, "chief_couplings": [{"pair": "Cr–Cr", "distance_Å": 2.7, "neighbours": 3, "spins": "opposed", "J_meV": 16.8}, {"pair": "Cr–Cr", "distance_Å": 3.02, "neighbours": 6, "spins": "parallel", "J_meV": 35.2}, {"pair": "Cr–Cr", "distance_Å": 4.05, "neighbours": 3, "spins": "opposed", "J_meV": 18.6}, {"pair": "Cr–Cr", "distance_Å": 4.42, "neighbours": 3, "spins": "parallel", "J_meV": -5.1}, {"pair": "Cr–Cr", "distance_Å": 5.05, "neighbours": 6, "spins": "opposed", "J_meV": -5.5}, {"pair": "Cr–Cr", "distance_Å": 6.03, "neighbours": 6, "spins": "parallel", "J_meV": -8.4}]}, "ground_state": {"method": "r²SCAN", "program": "dft", "energy_above_hull_meV_per_atom": 27, "magnetic_order": "antiferromagnetic"}, "notes_on_the_results": {"notes": ["With all its spins parallel, the crystal lies 30 meV per spin above this order in r²SCAN, which is far more than in the model. So its spins don't follow the model, and none of these values can be relied on.", "In this calculation it is a metal.", "All of one atom's couplings add up to: Cr +113 meV. In such a sum each counts as positive where it favours this order. The model fades them out between 12 and 24 Å, and each sum is of the faded ones, though the chief couplings are given whole. Couplings that aren't listed change these sums markedly. In the model, parallel spins lie 115 meV per spin below this order, with the structure held.", "Cooled in UppASD, the model ends in a spiral or canted state, 120 meV per spin below this order. That gain is 67.8% of the cooled state's energy. In that state the Cr–Cr pairs at 2.70 Å that are opposed in this order have a mean cosine of +1.00, and the Cr–Cr pairs at 4.05 Å that are opposed in this order have a mean cosine of +1.00.", "In a classical Monte Carlo (UppASD) the cooled state orders at 1070 K, against 1350 K in mean field. Since that state isn't the collinear order that was calculated, neither of its temperatures is given as a value. Couplings from small turns may not hold so far from the calculated order, so they suggest only that turning some spins would lower it. In one direction its order has next to no stiffness, since its layers or chains are hardly coupled or since couplings cancel, and a lone layer or chain of such spins never quite orders. So the Monte Carlo's figure is only an estimate: the temperature at which the order spreads across the finite sample that was simulated, or across one of its layers. Whether and where the real crystal orders would depend on its anisotropy and on quantum fluctuations, which are left out.", "The response is on a k-mesh of 1,024 points, with a smearing of 0.1 eV.", "A metal's distant couplings converge slowly. In our test on 142 metals of up to 16 atoms, by the force theorem, a k-mesh 1.5 times as fine, with the couplings faded out by 36 Å, changed the mean-field temperature by a median 1%. It changed those stiffnesses and magnon speeds that we would give as values by a median 3%, and one in ten by over 14%, and it reversed the order's stability against small turns in 9 of the metals.", "The remaining notes are on the crystal's structure and ground state.", "The crystal's relaxation began in space group C2/m with 4 atoms in the primitive cell, and ended within 0.03 Å of the higher symmetry of space group R-3m.", "The crystal lies 27 meV per atom above another structure of this formula, one from the Materials Project in space group P6_3/mmc.", "Against the structure on which the magnetic orders were first compared, the lowest one's relaxation strains the crystal by up to 1.2% and shifts atoms by up to 0.05 Å."]}, "run_times": {"this_property": ["r²SCAN single point (8 atoms, 196 k-points, spin-polarised, light settings): 5 s on 4 vCPUs (AMD EPYC).", "r²SCAN single point with exchange couplings (8 atoms, 1,024 k-points, spin-polarised): 7.8 min on 8 vCPUs (Intel Xeon).", "UppASD, classical Heisenberg Monte Carlo temperature scan with the model's ground state (4 spins and 4,802 couplings per cell, supercells of some thousands of spins): 43 min on 4 vCPUs (AMD EPYC).", "Together these used 3.9 vCPU-hours."]}}